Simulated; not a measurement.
{"formula": "V2SiO4", "space_group": "Pnma", "property": "magnetic ordering temperature, exchange couplings and magnons", "method": {"name": "r²SCAN+U (U = 1 eV on V) fit to collinear orders' energies, with a classical Monte Carlo", "program": "The DFT code and UppASD 6.0.2", "known_error": "On oxides and fluorides with a U it was mostly too low, and came within a quarter of the measured ordering temperature for 7 of 9 in our first test but only 1 of 11 in a second, where it gave 0.1 to 2 times the measured one, and it was far too high for a ferromagnetic iodide."}, "notes": ["These values belong to the calculated collinear order, which may well not be the real one, and another order would have others.", "The couplings are from the energies of collinear orders, with the relaxed crystal held. 13 runs were made, in cells of up to 56 atoms. The k-meshes have 16 to 36 points. The order's distortion, which is averaged out of the structure, is left out of these runs too. It lowers the calculated order, so the model can understate that order's stability and its ordering temperature.", "The model leaves out anisotropy, which can hold a collinear order against a small gain.", "The Curie–Weiss temperature is much rougher than an ordering temperature, and can have the wrong sign where couplings compete.", "A coupling's neighbours are the number of such pairs that an atom of its first site has, on average.", "With the same couplings, quantum spins S would have mean-field and Curie–Weiss temperatures (S + 1)/S times as large as these classical ones.", "With a U the couplings and magnons may still be too strong. Classical spins order too low, which can hide that in the temperature.", "An element's sites are numbered as they come in the structure.", "The remaining notes are on the crystal's structure and ground state.", "A non-collinear magnetic order, of which none was calculated, may be lower.", "In our tests on oxides, the gap in r²SCAN with a U missed measured ones by 0.5 eV on average, and was about as often too wide as too narrow.", "r²SCAN+U can choose the wrong magnetic order, or give one to a crystal that really has none."], "caution": "Some of these results are doubtful; see the notes after them.", "structure": {"cell": {"a": 10.484, "b": 6.076, "c": 4.862}, "sites": [["V", "4a", 0, 0, 0], ["V", "4c", 0.2274, 0.25, 0.494], ["Si", "4c", 0.4053, 0.25, 0.9281], ["O", "4c", 0.05, 0.25, 0.7066], ["O", "4c", 0.405, 0.25, 0.2605], ["O", "8d", 0.1614, 0.5362, 0.2786]], "relaxed_in": "r²SCAN+U (U = 1 eV on V)", "starting_structure": "a calculated one from the Alexandria database"}, "values": {"neel_temperature_K": null, "mean_field_temperature_K": null, "curie_weiss_temperature_K": -357, "model_keeps_the_order": false, "magnon_bandwidth_meV": null, "mean_spins_with_what_they_induce_μB": {"V1": 3.0, "V2": 3.0}, "chief_couplings": [{"pair": "V1–V1", "distance_Å": 3.04, "neighbours": 2, "spins": "opposed", "J_meV": -48.5}, {"pair": "V1–V2", "distance_Å": 3.24, "neighbours": 2, "spins": "half opposed", "J_meV": -16.0}, {"pair": "V1–V2", "distance_Å": 3.71, "neighbours": 2, "spins": "half opposed", "J_meV": -5.3}, {"pair": "V1–V2", "distance_Å": 3.75, "neighbours": 2, "spins": "half opposed", "J_meV": -1.0}, {"pair": "V2–V2", "distance_Å": 3.92, "neighbours": 4, "spins": "parallel", "J_meV": 0.44}]}, "ground_state": {"method": "r²SCAN+U", "program": "dft", "energy_above_hull_meV_per_atom": 27, "magnetic_order": "antiferromagnetic", "kind_of_order_is_decided_in_this_method": false}, "notes_on_the_results": {"notes": ["They are fitted to E = −Σ J e·e over pairs of unit vectors, so a positive J favours parallel spins. There are 7 couplings, out to 4.9 Å, which take in those of longer bonds. Of the couplings, 2 are too small to tell from none, and taken as none. The fit misses the energies by 0.13 meV per spin, where those energies span 71 meV per spin.", "All of one atom's couplings add up to: V1 +96.9, V2 +1.74 meV. In such a sum each counts as positive where it favours this order. In the model, parallel spins lie 71 meV per spin above this order, with the structure held.", "Cooled in UppASD, the model ends in a spiral or canted state, 2.6 meV per spin below this order. That gain is 9.4% of the cooled state's energy. In that state the V1–V2 pairs at 3.24 Å that are parallel in this order have a mean cosine of −0.23, and the V1–V2 pairs at 3.24 Å that are opposed in this order have a mean cosine of −0.23.", "In a classical Monte Carlo (UppASD) the cooled state orders at 16 K, against 375 K in mean field. Since that state isn't the collinear order that was calculated, neither of its temperatures is given as a value. Many other orders have almost the same energy, and the order in which the simulated sample began may only be frozen in, so the Monte Carlo's figure is an upper bound.", "The remaining notes are on the crystal's structure and ground state.", "The crystal lies 27 meV per atom above another structure of this formula, one from the Materials Project in space group Fd-3m.", "The magnetic order is undecided, since the lowest states are too close to rank with confidence.", "In its magnetic order, a distortion shifts atoms by up to 0.04 Å, which is averaged out in the structure that is given."]}, "run_times": {"this_property": ["r²SCAN+U single point, 11 runs (spin-polarised): from 11 s (28 atoms, 36 k-points) to 23 s (56 atoms, 16 k-points) on 16 vCPUs, summing to 3.0 min.", "r²SCAN+U single point, 2 runs (28 atoms, 36 k-points, spin-polarised): 17 to 20 s each on 4 vCPUs (AMD EPYC).", "UppASD, classical Heisenberg Monte Carlo temperature scan with the model's ground state (8 spins and 36 couplings per cell, supercells of some thousands of spins): 27 s on 16 vCPUs (Intel Xeon).", "Together these used 57 vCPU-minutes."]}}